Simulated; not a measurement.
{"material": "Zr₂Cu on GaN(0001)", "family": "contacts to nitride semiconductors", "design": {"semiconductor": "GaN", "face": "(0001)", "contact": "Zr2Cu"}, "name": "Zr₂Cu on GaN(0001)", "semiconductor": "GaN", "semiconductor_face": "(0001)", "contact": "Zr2Cu", "contact_structure": "relaxed from COD 1524981", "contact_space_group": "I4/mmm", "spin": "none, so any magnetic order is left out", "terminating_element": null, "segregated_element": null, "method": "Periodic cells of alternating semiconductor and contact, each with two interfaces and its own orientation of the contact, which takes the strain. The learned potential PET-MAD chose each cell's endings and arrangement. Our DFT code then relaxed all but the semiconductor's middle in r²SCAN (PAW, 480 eV). A barrier joins r²SCAN's Fermi level to the bulk's HSE06 band edges through the electrostatic potential in that middle, with spin–orbit coupling in the valence edge. It is the named face's, and the interface energy is the mean of that face's and the opposite one's. The interface energy is against the bulk semiconductor and the strained contact, whose strain energy is the learned potential's, at the chemical potentials given, which are in the middle of any range that is left free, and against the pure element for any added atoms. That with no reservoir has each cell at the potentials that favour it least, of those that the two crystals allow. A relaxation has settled once its forces are under 0.12 eV/Å and the next step promises under 0.03 eV, or once they are under 0.35 eV/Å and two steps have gained under 0.03 eV.", "check_against_measurements": {"summary": "This method failed its comparison with measurements on such contacts. Against published electron barriers of 13 contacts on GaN and AlN, it was 1.16 eV off (root mean square), though studies of n-type and p-type layers differ by more than that among themselves. Within one study, the difference between two contacts was 1.00 eV off, which is worse than the 0.42 eV of predicting none. AlGaN₂, BN, most compounds and interface energies are unchecked. That comparison came before the search was made to favour stoichiometric faces, and a rerun of most of its cases was still worse than predicting none. The calculated gaps of GaN and AlN are 3.15 and 5.61 eV, against a measured 3.43 (Liu et al., MRS Proceedings) and 6.02 (Physical Review B 82, 075208, 2010). So these values are this method's, and aren't known to be a real contact's.", "properties": {}}, "notes": ["on this polar face the barrier is rough, as the potential's slope in the semiconductor's middle is followed in a straight line to the face", "every interface is clean and at 0 K; the search lets the outer 3 to 4 Å of each crystal mix, which for a reactive metal can take up most or all of the contact, as that may be only 11 Å thick", "the search is short and can miss the lowest arrangement, and the barriers have no image lowering or band bending", "the k-mesh is shifted to leave out the zone's centre, so states at a band's very edge aren't sampled; a negative barrier means that the Fermi level lies in the band, and its size is rough", "VASP supplied the band edges' small steps from the k-mesh to the true extrema, and the spin–orbit shift", "in choosing the cells, any more or less N than a stoichiometric face has was priced at whichever end of the semiconductor's range of chemical potentials favours it least", "the search could add or remove outer atoms, so the element that meets the contact needn't be the one that usually ends this face"], "caution": "Some of these results are doubtful; see the notes after them.", "electron_barrier_eV": 1.24, "hole_barrier_eV": 1.91, "hse06_band_gap_eV": 3.15, "interface_energy_J_per_m2": -1.09, "interface_energy_with_no_reservoir_J_per_m2": -0.25, "values_are": "means over the cells", "cells_without_a_result": 0, "barrier_standard_error_eV": 0.27, "barrier_standard_error_is": "from the 0.27 eV by which such a contact's cells usually scatter", "chemical_potentials_against_the_elements_eV": {"Ga": -0.65, "N": -0.65, "Zr": -0.1, "Cu": -0.2}, "cells": [{"contact_face": "(101)", "contact_strains_percent": [-0.9, -5.1], "area_angstrom2": 70.4, "formula": "Cu16Ga62N72Zr41", "electron_barrier_eV": 1.24, "hole_barrier_eV": 1.91, "interface_energy_J_per_m2": -1.09, "rough_electron_barrier_at_the_opposite_face_eV": 0.27, "depth_of_the_deepest_atom_whose_bonding_differs_from_the_bulks_angstrom": 5.2, "k_mesh": [4, 2, 1], "largest_force_eV_per_angstrom": 0.084, "relaxation_settled": true, "thickest_mixed_layer_angstrom": 2.0, "contact_atoms": 57, "contact_atoms_over_3.6_angstrom_from_the_semiconductors": 32, "structure_from_the_learned_potential": {"lattice_angstrom": [[6.377, 0.0, 0.0], [0.0, 11.045, 0.0], [-3.267, 5.772, 37.499]], "species": ["Zr", "Zr", "Zr", "Zr", "Cu", "Cu", "Cu", "Cu", "Zr", "Zr", "Zr", "Zr", "Zr", "Zr", "N", "N", "N", "N", "N", "N", "N", "N", "Zr", "Ga", "Ga", "Ga", "Ga", "Ga", "Ga", "N", "N", "N", "N", "N", "N", "N", "N", "Ga", "Ga", "Ga", "Ga", "Ga", "Ga", "Ga", "Ga", "N", "N", "N", "N", "N", "N", "N", "N", "Ga", "Ga", "Ga", "Ga", "Ga", "Ga", "Ga", "Ga", "N", "N", "N", "N", "N", "N", "N", "N", "Ga", "Ga", "Ga", "Ga", "Ga", "Ga", "Ga", "Ga", "N", "N", "N", "N", "N", "N", "N", "N", "Ga", "Ga", "Ga", "Ga", "Ga", "Ga", "Ga", "Ga", "N", "N", "N", "N", "N", "N", "N", "N", "Ga", "Ga", "Ga", "Ga", "Ga", "Ga", "Ga", "Ga", "N", "N", "N", "N", "N", "N", "N", "N", "Ga", "Ga", "Ga", "Ga", "Ga", "Ga", "Ga", "Ga", "Ga", "Ga", "N", "Ga", "N", "Ga", "N", "Ga", "N", "N", "Ga", "N", "Ga", "Ga", "N", "N", "Zr", "Zr", "N", "N", "N", "N", "Zr", "Zr", "Zr", "N", "N", "Zr", "N", "N", "Zr", "Zr", "Zr", "Zr", "Cu", "Cu", "Cu", "Cu", "Zr", "Zr", "Zr", "Zr", "Zr", "Zr", "Zr", "Zr", "Cu", "Cu", "Cu", "Cu", "Zr", "Zr", "Zr", "Zr", "Zr", "Zr", "Zr", "Zr", "Cu", "Cu", "Cu", "Cu", "Zr", "Zr", "Zr", "Zr"], "cartesian_positions_angstrom": [[6.326, 5.445, -15.176], [3.248, 5.43, -15.178], [4.8, 10.824, -14.95], [1.6, 10.826, -14.945], [1.642, 7.505, -14.086], [4.744, 7.467, -14.044], [3.48, 3.176, -13.664], [6.104, 3.203, -13.653], [1.594, 5.242, -12.642], [3.188, 9.4, -12.641], [0.029, 9.335, -12.593], [1.599, 1.441, -12.436], [4.802, 1.163, -12.374], [4.817, 4.426, -11.538], [3.017, 5.395, -10.98], [4.881, 8.419, -10.946], [0.183, 5.52, -10.942], [1.585, 8.449, -10.915], [3.201, 0.048, -10.854], [0.023, 0.059, -10.847], [4.796, 2.551, -10.67], [1.593, 2.663, -10.604], [3.224, 7.309, -10.236], [0.04, 7.32, -10.216], [4.815, 10.186, -10.051], [1.605, 10.212, -10.048], [1.563, 4.481, -9.951], [3.2, 1.871, -9.898], [6.38, 1.858, -9.888], [0.01, 7.365, -8.254], [3.189, 7.364, -8.151], [4.791, 10.133, -8.144], [1.6, 10.142, -8.137], [1.594, 4.599, -8.075], [4.78, 4.608, -8.114], [3.196, 1.828, -8.02], [6.375, 1.829, -8.012], [6.322, 5.509, -7.496], [4.81, 8.275, -7.49], [1.58, 8.276, -7.487], [3.241, 5.48, -7.459], [4.785, 2.841, -7.426], [3.198, 11.036, -7.417], [0.004, 11.038, -7.412], [1.597, 2.762, -7.383], [0.002, -0.01, -5.5], [3.191, 11.032, -5.502], [1.596, 2.763, -5.476], [6.382, 5.539, -5.536], [4.783, 2.761, -5.489], [3.183, 5.53, -5.517], [1.59, 8.286, -5.553], [4.79, 8.282, -5.556], [4.786, 10.112, -4.854], [1.596, 10.114, -4.854], [6.371, 1.844, -4.849], [4.788, 4.614, -4.866], [3.198, 1.842, -4.849], [1.59, 4.62, -4.86], [6.381, 7.359, -4.867], [3.189, 7.361, -4.878], [4.783, 10.125, -2.917], [1.594, 10.125, -2.917], [6.377, 1.841, -2.917], [4.783, 4.602, -2.917], [3.188, 1.841, -2.917], [1.594, 4.602, -2.917], [6.377, 7.363, -2.917], [3.188, 7.363, -2.917], [0.0, 0.0, -2.277], [3.188, 11.045, -2.277], [1.594, 2.761, -2.277], [6.377, 5.522, -2.277], [4.783, 2.761, -2.277], [3.188, 5.522, -2.277], [1.594, 8.284, -2.277], [4.783, 8.284, -2.277], [0.0, 0.0, -0.32], [3.188, 11.045, -0.32], [1.594, 2.761, -0.32], [6.377, 5.522, -0.32], [4.783, 2.761, -0.32], [3.188, 5.522, -0.32], [1.594, 8.284, -0.32], [4.783, 8.284, -0.32], [4.783, 10.125, 0.32], [1.594, 10.125, 0.32], [6.377, 1.841, 0.32], [4.783, 4.602, 0.32], [3.188, 1.841, 0.32], [1.594, 4.602, 0.32], [6.377, 7.363, 0.32], [3.188, 7.363, 0.32], [4.783, 10.125, 2.277], [1.594, 10.125, 2.277], [6.377, 1.841, 2.277], [4.783, 4.602, 2.277], [3.188, 1.841, 2.277], [1.594, 4.602, 2.277], [6.377, 7.363, 2.277], [3.188, 7.363, 2.277], [0.0, 0.0, 2.917], [3.188, 11.045, 2.917], [1.594, 2.761, 2.917], [6.377, 5.522, 2.917], [4.783, 2.761, 2.917], [3.188, 5.522, 2.917], [1.594, 8.284, 2.917], [4.783, 8.284, 2.917], [-0.04, 0.051, 4.899], [3.184, 11.066, 4.9], [1.57, 2.72, 4.858], [6.375, 5.497, 4.872], [4.777, 2.732, 4.858], [3.178, 5.524, 4.869], [1.624, 8.305, 4.954], [4.816, 8.25, 4.888], [4.773, 10.151, 5.526], [1.554, 10.207, 5.464], [6.355, 1.888, 5.578], [4.767, 4.595, 5.56], [3.176, 1.881, 5.522], [1.593, 4.586, 5.549], [6.424, 7.292, 5.489], [3.228, 7.32, 5.499], [4.998, 8.765, 7.556], [6.302, 10.872, 8.592], [1.502, 10.335, 7.419], [1.6, 3.536, 7.69], [3.136, 2.161, 7.545], [4.681, 3.512, 7.683], [3.337, 7.489, 7.661], [1.73, 8.497, 7.797], [6.327, 2.299, 7.836], [6.502, 7.449, 7.534], [2.896, 0.405, 8.205], [4.803, 4.896, 9.246], [3.179, 5.925, 8.892], [-0.034, 6.093, 8.934], [1.525, 4.963, 9.247], [3.327, 10.276, 9.575], [4.426, 8.596, 10.166], [-0.102, 2.716, 10.087], [3.146, 7.048, 10.81], [6.176, 7.106, 10.744], [1.405, 1.583, 11.018], [4.826, 1.598, 11.06], [3.092, 11.2, 11.395], [1.557, 5.632, 11.447], [4.696, 5.564, 11.487], [-0.061, 4.053, 11.855], [4.708, 9.623, 11.988], [-0.057, 11.167, 11.774], [3.097, 4.183, 12.054], [1.527, 9.696, 12.091], [-0.025, 8.229, 12.624], [3.046, 8.282, 12.794], [1.556, 2.831, 12.79], [4.666, 2.805, 12.806], [-0.085, 4.988, 13.816], [3.125, 5.052, 13.879], [4.645, 10.315, 13.953], [1.567, 10.381, 13.993], [4.714, 6.87, 15.09], [1.504, 6.848, 15.073], [-0.08, 1.297, 15.12], [3.114, 1.276, 15.154], [4.707, 3.817, 15.962], [-0.074, 9.326, 16.031], [1.526, 3.829, 15.978], [3.11, 9.313, 16.102], [4.741, 11.243, 17.372], [-0.097, 5.732, 17.242], [1.483, 11.255, 17.381], [3.138, 5.762, 17.251], [4.716, 7.803, 18.286], [-0.072, 2.343, 18.184], [1.516, 7.777, 18.275], [3.113, 2.316, 18.198], [4.706, 4.675, 19.275], [-0.077, 10.152, 19.371], [1.53, 4.741, 19.317], [3.118, 10.166, 19.377], [4.736, 1.304, 20.21], [-0.213, 6.72, 20.388], [1.49, 1.282, 20.157], [3.26, 6.734, 20.382], [4.707, 8.699, 21.771], [-0.054, 3.214, 21.476], [1.524, 8.555, 21.502], [3.104, 3.185, 21.494]]}, "structure_relaxed_in_r2scan": {"lattice_angstrom": [[6.377, 0.0, 0.0], [0.0, 11.045, 0.0], [-3.266, 5.415, 37.515]], "species": ["Zr", "Zr", "Zr", "Zr", "Cu", "Cu", "Cu", "Cu", "Zr", "Zr", "Zr", "Zr", "Zr", "Zr", "N", "N", "N", "N", "N", "N", "N", "N", "Zr", "Ga", "Ga", "Ga", "Ga", "Ga", "Ga", "N", "N", "N", "N", "N", "N", "N", "N", "Ga", "Ga", "Ga", "Ga", "Ga", "Ga", "Ga", "Ga", "N", "N", "N", "N", "N", "N", "N", "N", "Ga", "Ga", "Ga", "Ga", "Ga", "Ga", "Ga", "Ga", "N", "N", "N", "N", "N", "N", "N", "N", "Ga", "Ga", "Ga", "Ga", "Ga", "Ga", "Ga", "Ga", "N", "N", "N", "N", "N", "N", "N", "N", "Ga", "Ga", "Ga", "Ga", "Ga", "Ga", "Ga", "Ga", "N", "N", "N", "N", "N", "N", "N", "N", "Ga", "Ga", "Ga", "Ga", "Ga", "Ga", "Ga", "Ga", "N", "N", "N", "N", "N", "N", "N", "N", "Ga", "Ga", "Ga", "Ga", "Ga", "Ga", "Ga", "Ga", "Ga", "Ga", "N", "Ga", "N", "Ga", "N", "Ga", "N", "N", "Ga", "N", "Ga", "Ga", "N", "N", "Zr", "Zr", "N", "N", "N", "N", "Zr", "Zr", "Zr", "N", "N", "Zr", "N", "N", "Zr", "Zr", "Zr", "Zr", "Cu", "Cu", "Cu", "Cu", "Zr", "Zr", "Zr", "Zr", "Zr", "Zr", "Zr", "Zr", "Cu", "Cu", "Cu", "Cu", "Zr", "Zr", "Zr", "Zr", "Zr", "Zr", "Zr", "Zr", "Cu", "Cu", "Cu", "Cu", "Zr", "Zr", "Zr", "Zr"], "cartesian_positions_angstrom": [[6.329, 5.504, -15.217], [3.254, 5.45, -15.195], [4.83, 10.908, -15.014], [1.629, 10.873, -15.01], [1.689, 7.529, -13.976], [4.706, 7.444, -13.899], [3.49, 3.228, -13.67], [6.039, 3.293, -13.671], [1.578, 5.198, -12.653], [3.212, 9.502, -12.644], [0.019, 9.409, -12.619], [1.581, 1.581, -12.523], [4.805, 1.218, -12.403], [4.81, 4.416, -11.473], [2.997, 5.397, -10.965], [4.874, 8.445, -10.956], [0.173, 5.522, -10.922], [1.583, 8.468, -10.923], [3.218, 0.029, -10.807], [0.008, 0.054, -10.81], [4.79, 2.548, -10.638], [1.587, 2.68, -10.602], [3.215, 7.32, -10.292], [0.034, 7.341, -10.246], [4.818, 10.193, -10.039], [1.6, 10.227, -10.062], [1.552, 4.498, -9.945], [3.181, 1.855, -9.921], [6.388, 1.847, -9.905], [0.006, 7.368, -8.246], [3.186, 7.365, -8.17], [4.789, 10.131, -8.107], [1.597, 10.142, -8.121], [1.59, 4.597, -8.056], [4.776, 4.607, -8.107], [3.188, 1.827, -8.016], [6.376, 1.827, -8.006], [6.321, 5.514, -7.513], [4.801, 8.269, -7.503], [1.581, 8.275, -7.507], [3.234, 5.492, -7.476], [4.781, 2.831, -7.449], [3.194, 11.036, -7.422], [0.003, 11.037, -7.416], [1.595, 2.76, -7.393], [0.002, -0.01, -5.487], [3.19, 11.035, -5.491], [1.595, 2.765, -5.47], [6.379, 5.539, -5.529], [4.782, 2.763, -5.486], [3.182, 5.533, -5.511], [1.59, 8.284, -5.55], [4.787, 8.278, -5.548], [4.784, 10.111, -4.861], [1.595, 10.114, -4.86], [6.369, 1.845, -4.856], [4.785, 4.614, -4.877], [3.196, 1.845, -4.856], [1.589, 4.622, -4.868], [6.379, 7.358, -4.874], [3.186, 7.361, -4.881], [4.783, 10.125, -2.917], [1.594, 10.125, -2.917], [6.377, 1.841, -2.917], [4.783, 4.602, -2.917], [3.188, 1.841, -2.917], [1.594, 4.602, -2.917], [6.377, 7.363, -2.917], [3.188, 7.363, -2.917], [0.0, 0.0, -2.277], [3.188, 11.045, -2.277], [1.594, 2.761, -2.277], [6.377, 5.522, -2.277], [4.783, 2.761, -2.277], [3.188, 5.522, -2.277], [1.594, 8.284, -2.277], [4.783, 8.284, -2.277], [0.0, 0.0, -0.32], [3.188, 11.045, -0.32], [1.594, 2.761, -0.32], [6.377, 5.522, -0.32], [4.783, 2.761, -0.32], [3.188, 5.522, -0.32], [1.594, 8.284, -0.32], [4.783, 8.284, -0.32], [4.783, 10.125, 0.32], [1.594, 10.125, 0.32], [6.377, 1.841, 0.32], [4.783, 4.602, 0.32], [3.188, 1.841, 0.32], [1.594, 4.602, 0.32], [6.377, 7.363, 0.32], [3.188, 7.363, 0.32], [4.783, 10.125, 2.277], [1.594, 10.125, 2.277], [6.377, 1.841, 2.277], [4.783, 4.602, 2.277], [3.188, 1.841, 2.277], [1.594, 4.602, 2.277], [6.377, 7.363, 2.277], [3.188, 7.363, 2.277], [0.0, 0.0, 2.917], [3.188, 11.045, 2.917], [1.594, 2.761, 2.917], [6.377, 5.522, 2.917], [4.783, 2.761, 2.917], [3.188, 5.522, 2.917], [1.594, 8.284, 2.917], [4.783, 8.284, 2.917], [-0.048, 0.075, 4.893], [3.18, 11.083, 4.896], [1.568, 2.739, 4.84], [6.376, 5.506, 4.85], [4.777, 2.75, 4.841], [3.18, 5.549, 4.849], [1.629, 8.326, 4.924], [4.822, 8.25, 4.843], [4.77, 10.138, 5.56], [1.544, 10.232, 5.485], [6.354, 1.924, 5.634], [4.76, 4.613, 5.548], [3.174, 1.908, 5.528], [1.602, 4.608, 5.543], [6.423, 7.308, 5.485], [3.242, 7.347, 5.512], [5.008, 8.837, 7.612], [6.372, 10.649, 8.816], [1.48, 10.347, 7.453], [1.596, 3.605, 7.697], [3.128, 2.208, 7.535], [4.683, 3.57, 7.695], [3.353, 7.531, 7.591], [1.727, 8.492, 7.775], [6.337, 2.437, 7.772], [6.515, 7.452, 7.452], [2.882, 0.446, 8.213], [4.791, 4.929, 9.197], [3.182, 6.012, 8.88], [-0.04, 6.134, 8.88], [1.538, 4.999, 9.193], [3.373, 10.332, 9.562], [4.475, 8.62, 10.196], [-0.083, 2.668, 10.073], [3.157, 7.038, 10.742], [6.183, 7.114, 10.702], [1.426, 1.598, 11.026], [4.841, 1.622, 11.058], [3.12, 11.208, 11.41], [1.562, 5.612, 11.396], [4.711, 5.544, 11.423], [-0.047, 4.062, 11.826], [4.729, 9.652, 12.009], [-0.03, 11.155, 11.766], [3.11, 4.21, 12.03], [1.544, 9.702, 12.08], [-0.008, 8.195, 12.657], [3.072, 8.247, 12.803], [1.574, 2.818, 12.814], [4.689, 2.782, 12.836], [-0.058, 5.068, 13.708], [3.14, 5.121, 13.814], [4.595, 10.399, 13.882], [1.67, 10.448, 13.928], [4.745, 6.828, 15.115], [1.525, 6.816, 15.107], [-0.047, 1.292, 15.141], [3.139, 1.291, 15.182], [4.733, 3.834, 15.942], [-0.051, 9.355, 15.943], [1.546, 3.859, 15.957], [3.134, 9.351, 16.032], [4.77, 11.126, 17.485], [-0.113, 5.532, 17.496], [1.503, 11.099, 17.499], [3.2, 5.549, 17.498], [4.733, 7.733, 18.091], [-0.035, 2.266, 18.112], [1.536, 7.683, 18.112], [3.128, 2.238, 18.138], [4.725, 4.436, 19.469], [-0.059, 9.956, 19.418], [1.552, 4.563, 19.495], [3.135, 9.968, 19.409], [4.756, 1.13, 20.07], [-0.251, 6.656, 20.136], [1.524, 1.098, 20.029], [3.321, 6.665, 20.131], [4.702, 8.404, 21.794], [-0.002, 2.831, 21.54], [1.526, 8.221, 21.446], [3.113, 2.814, 21.584]]}}], "notes_on_the_results": {"notes": ["in cell 1 one or more of the contact's atoms have at least four N neighbours, as in their nitride, which the mixed layer's thickness can miss; the barrier is that of this reacted interface", "in cell 1 the two interfaces together hold much more N than the semiconductor's formula gives, as the search could add and remove atoms; a real contact with less N to draw on could have another barrier", "in its cell the two crystals have mixed, so the interface isn't abrupt: the barrier there is that of the mixed layer found, and not of the contact's own crystal and face, and the interface energy includes the heat of that reaction, as far as this thin cell and short search let it go", "the search could add or remove atoms at the chemical potentials given, as if from a reservoir, and the interface energy includes what that gained; had the two crystals been their only source, with pure elements left over, the same cells would give −0.25 J/m², or less if those elements reacted in turn"]}, "run_times": ["structure search with the learned potential PET-MAD (191 atoms): 532 s on 16 vCPUs (Intel Xeon).", "r²SCAN relaxation in our DFT code (191 atoms): 907 s on 16 vCPUs (Intel Xeon).", "r²SCAN single point in our DFT code (191 atoms): 1,504 s on 16 vCPUs (AMD EPYC)."]}